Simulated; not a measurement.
{"formula": "NaLiPu2Br8", "space_group": "P2/m", "property": "effective masses", "method": {"name": "r²SCAN+rVV10 without spin–orbit coupling or phonons, as the bare bands' conductivity masses, averaged over each edge's carriers at 300 K", "program": "The DFT code and BoltzTraP2 26.3.1"}, "notes": ["A carrier's mass is the harmonic mean over directions.", "The distance to the next band is the least at one k-point, among the states within 0.1 eV of the edge.", "The moments are held in their order, which a real crystal may have lost at 300 K. Another order, even of nearly the same energy, can halve or double a heavy mass.", "Values are capped at 50 mₑ. A heavier mass is only rough, and the interpolation's noise can make it far too light.", "In reality an actinide's 5f bands are much changed by spin–orbit coupling and by correlation, which are left out, so the figures for any edge that is made of them are only a rough guide.", "The remaining notes are on the crystal's structure and ground state.", "A partly filled 5f shell has several states in r²SCAN, and a calculation can end in one that is up to 0.1 eV per atom above the lowest, with another gap and another ranking of the magnetic orders.", "r²SCAN puts the filled 5f levels of plutonium too high and the empty ones too low, so the real gap may be much wider than r²SCAN's, as it was by 1.5 to 2 eV in our tests of three dioxides.", "With spin–orbit coupling a gap in r²SCAN+rVV10 is usually too narrow, so it needn't be nearer the real one than the gap without.", "r²SCAN+rVV10 can choose the wrong magnetic order, or give one to a crystal that really has none."], "caution": "Some of these results are doubtful; see the notes after them.", "values": {"electron_mass_mₑ": "over 50", "electron_masses_by_direction_mₑ": {"along b": "over 50", "at 5° from [10−1]": "over 50", "at 2° from [101]": "over 50"}, "electron_density_of_states_mass_mₑ": 25, "effective_density_of_conduction_states_at_300_K_per_cm3": 3.1e+21, "distance_to_the_next_conduction_band_of_its_spin_eV": 0.0, "hole_mass_mₑ": "over 50", "hole_masses_by_direction_mₑ": {"along c": "over 50", "normal to the bc plane": "over 50", "along b": "over 50"}, "hole_density_of_states_mass_mₑ": 31, "effective_density_of_valence_states_at_300_K_per_cm3": 4.4e+21, "distance_to_the_next_valence_band_of_its_spin_eV": 0.0}, "structure": {"cell": {"a": 6.45, "b": 8.696, "c": 6.773, "beta": 92.52}, "sites": [["Na", "1a", 0, 0, 0], ["Li", "1b", 0, 0.5, 0], ["Pu", "2l", 0.5, 0.254, 0.5], ["Br", "2m", 0.2633, 0, 0.6544], ["Br", "2n", 0.2571, 0.5, 0.6628], ["Br", "4o", 0.2328, 0.264, 0.1593]], "relaxed_in": "r²SCAN+rVV10", "starting_structure": "a calculated one from the Alexandria database"}, "ground_state": {"method": "r²SCAN+rVV10", "program": "dft", "energy_above_hull_meV_per_atom": 51, "magnetic_order": "antiferromagnetic"}, "notes_on_the_results": {"notes": ["Electrons: 160 mₑ along b, 210 at 5° from [10−1] and 270 at 2° from [101], with a harmonic mean of 200. Their density-of-states mass, with all bands and valleys, is 24.6 mₑ. At the edge's own wavevector, the next band of its spin lies 0.01 eV higher. Among the states within 0.1 eV of the edge, that vertical distance falls to zero.", "Holes: 740 mₑ along c, 3100 normal to the bc plane and 3800 along b, with a harmonic mean of 1600. Their density-of-states mass, with all bands and valleys, is 31.4 mₑ. Two bands of one spin meet at the edge, to within 5 meV.", "The gap of these bands, 1.06 eV, is well under HSE06's, 3.44, so their edges may be other states than the real ones, or have other shapes.", "The magnetic cell is twice as large as the crystal's primitive cell. That folds the bands, so the next band can be the same one, brought from another wavevector.", "A check of the slopes at some points suggests that the interpolation makes the electrons about 9% too heavy.", "The remaining notes are on the crystal's structure and ground state.", "The ground state's moments on plutonium are the spins alone, without the orbital moments that spin–orbit coupling brings. The real moments on plutonium, and their order, may be quite different, or they may vanish."], "on_the_method": {"known_error": "We have no test on magnets or on bands as narrow as its electrons' and holes', whose masses depend strongly on the functional, and whose real carriers often hop as small polarons."}}, "run_times": {"this_property": ["r²SCAN+rVV10 single point with band energies, 5 runs (24 atoms, 48 k-points, spin-polarised): from 62 s (bands at 2 k-points) to 8.4 min (bands at 320 k-points) on 16 vCPUs (Intel Xeon), summing to 22 min.", "BoltzTraP2, band interpolation and Boltzmann transport (24 atoms, 24 bands, 25 irreducible k-points): 6 s on 4 vCPUs (AMD EPYC).", "Together these used 5.7 vCPU-hours."]}}